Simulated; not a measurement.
{"title": "GeH₄(g) → GeH₃* + H*, at two bonded surface atoms (bare In and bare As) on InAs(110)", "sort": "dissociative adsorption", "process": "epitaxy on InAs from the vapour, or its doping, pretreatment or contamination", "equation": "GeH₄(g) → GeH₃* + H*", "surface": "InAs(110): unreconstructed, and the face of cleavage rather than the usual one of growth. It is clean. The site is two bonded surface atoms (In and As), which are bare. In the equation, * marks a group on the surface.", "molecules": ["germane"], "series": [{"series": "dissociative adsorption, as the reaction changes (crystal: InAs; face: (110); cover of the other sites: none; at two bonded surface atoms (bare In and bare As))", "what_changes": "the reaction", "here": "GeH₄(g) → GeH₃* + H*"}, {"series": "dissociative adsorption, as the crystal changes (reaction: GeH₄(g) → GeH₃* + H*; face: (110); cover of the other sites: none; site: two bonded surface atoms)", "what_changes": "the crystal", "here": "InAs, at two bonded surface atoms (bare In and bare As)"}], "method": {"slab": "The slab has 5 atomic layers, and was built at the bulk's r²SCAN+rVV10 lattice constants. Its lowest layer is held, as is the underside's ending of H. The top's reconstruction and cover were chosen, and weren't tested against others. For this record DFT relaxed all but the 24 held atoms of the slab's 72 (In₃₀As₃₀H₁₂), in a periodic cell of 12.90 by 12.17 Å at 90° (1.57 nm²) that is 27.5 Å high.", "dft": "Plane-wave PAW DFT in our DFT code, with a cutoff of 510 eV (around which the plane waves fade out), a 2×2 mesh of k-points shifted from Γ by 0.5 and 0.5 of a step, Gaussian smearing of 0.02 eV and a dipole correction. Each gas is one molecule in a box, at the same cutoff. Structures were converged on r²SCAN+rVV10's own forces, to 0.03 eV/Å unless a doubt says otherwise, by our optimiser, in which a learned potential only chooses the next point. Each energy is then a single point with a search for lower electronic states, magnetic ones included. The values in HSE06-D3(BJ), rev-vdW-DF2, RPBE and ωB97M-V are such single points on r²SCAN+rVV10's structures, and not those methods' own minima or saddles. RPBE has no dispersion term, so can put a state that dispersion binds, as it does a large adsorbed molecule, far too high.", "search": "Paths were searched with the potential PET-MAD (PET-MAD-S 1.6, learned from r²SCAN without spin), with D3(BJ) added. From 2 choices of reacting atoms it relaxed 101 poses with the bonds half made, tried to climb from 15 of them to saddles, and drove the bonds from 10 other starts, and found 22 paths, repeats included. The choices were of these sorts: GeH₃ goes to the In atom and H to the As atom; GeH₃ goes to the As atom and H to the In atom. 5 of the lowest paths were then tried in DFT. The record gives one that runs downhill from the gas if there is one, and otherwise the lowest, preferring those without side reactions. Each saddle has a negative curvature in DFT, and was followed down on both sides. A lower path, or another reaction altogether, may exist. Any barrier between the gas and the path's start wasn't searched for in DFT.", "zero_point_terms": "They are harmonic, from the vibrations of 11 atoms at and around the reacting bonds, with all the others held. Each is for r²SCAN+rVV10's own states, and needn't suit a method whose value is between others.", "warnings": "The optimiser's points go through the program's interface for dynamics, which can warn of a trajectory's energy whenever the search jumps to an unrelated structure. A real change of electronic state at a given structure shows against its single point, and is then listed as a doubt."}, "known_errors": ["This sort of step missed our check against measurements. Against 3 measured activation energies of hydrides' and HCl's sticking on Si(001) and Ge(001), with zero-point terms added and the lowest of our mechanisms for each, r²SCAN+rVV10 was off by 0.33 eV on average (98% of their mean size), and too low in each. On the same structures the error was 0.26 eV (77%) in HSE06-D3(BJ), 0.21 eV (62%) in rev-vdW-DF2, 0.19 eV (57%) in RPBE. An apparent activation energy of sticking is only a rough measure of the saddle's energy from the gas.", "In 94 random steps of this kind, a second search with two to four times the tries found a path more than 0.1 eV lower, or one with no barrier, in 6, where barriers averaged 1.0 eV. Six slower ones hadn't ended, and neither search can find a mechanism that wasn't among its routes.", "On our structures, mostly of non-metals, VASP's single points repeated 133 of r²SCAN+rVV10's barriers to 0.008 eV on average (1% of their mean size), and 159 reaction energies to 0.012 eV (1%). A finer k-mesh moved such values by under 0.01 eV on average (under 1%), and by 0.17 eV at most.", "Energies are electronic ones, extrapolated to no smearing, with no zero-point, thermal or entropy terms and no spin–orbit coupling. They hold for this slab and coverage, and the slab's size wasn't varied for this case."], "reacting_bonds": {"site_and_mechanism": "GeH₃ goes to the In atom and H to the As atom", "bonds_to_form": ["Ge73–In8", "H74–As4"], "bonds_to_break": ["Ge73–H74"]}, "outcome": "One saddle was found on the path.", "values": [{"quantity": "barrier", "definition": "The energy of the saddle less that of the path's start.", "eV": {"r²SCAN+rVV10": 1.28, "HSE06-D3(BJ)": 1.3, "rev-vdW-DF2": 1.21, "RPBE": 1.28, "ωB97M-V": 1.59}, "agreement": "The slab's 4 methods with dispersion span 0.38 eV, or 30% of r²SCAN+rVV10's value.", "zero_point_term_to_add_eV": {"r²SCAN+rVV10": -0.1}}, {"quantity": "saddle's energy from the gas", "definition": "The energy of the saddle less that of the reactants apart. It's negative where the saddle lies below the gas's level.", "eV": {"r²SCAN+rVV10": 0.94, "HSE06-D3(BJ)": 0.86, "rev-vdW-DF2": 0.94, "RPBE": 1.39, "ωB97M-V": 1.22}, "agreement": "The slab's 4 methods with dispersion agree on the sign, and span 0.36 eV, or 38% of r²SCAN+rVV10's value. RPBE, without dispersion, has the same sign as r²SCAN+rVV10.", "zero_point_term_to_add_eV": {"r²SCAN+rVV10": -0.08}}, {"quantity": "reverse barrier", "definition": "The energy of the saddle less that of the path's end.", "eV": {"r²SCAN+rVV10": 1.09, "HSE06-D3(BJ)": 1.17, "rev-vdW-DF2": 1.0, "RPBE": 0.98, "ωB97M-V": 1.43}, "agreement": "The slab's 4 methods with dispersion span 0.43 eV, or 39% of r²SCAN+rVV10's value.", "zero_point_term_to_add_eV": {"r²SCAN+rVV10": -0.09}}, {"quantity": "largest rise", "definition": "Each method's own largest rise from one state to a later one, between the reactants and the products, among the states that it calculated. In r²SCAN+rVV10 it's from the path's start to the saddle.", "eV": {"r²SCAN+rVV10": 1.28, "HSE06-D3(BJ)": 1.3, "rev-vdW-DF2": 1.21, "RPBE": 1.39, "ωB97M-V": 1.59}, "agreement": "The slab's 4 methods with dispersion span 0.38 eV, or 30% of r²SCAN+rVV10's value.", "zero_point_term_to_add_eV": {"r²SCAN+rVV10": -0.1}}, {"quantity": "adsorption energy", "definition": "The energy of the path's start less that of the reactants apart. It's negative where the gas binds, before it reacts. Only places near the reacting sites were searched.", "eV": {"r²SCAN+rVV10": -0.34, "HSE06-D3(BJ)": -0.44, "rev-vdW-DF2": -0.27, "RPBE": 0.11, "ωB97M-V": -0.37}, "agreement": "The slab's 4 methods with dispersion agree on the sign, and span 0.17 eV, or 50% of r²SCAN+rVV10's value. RPBE, without dispersion, has the opposite sign to r²SCAN+rVV10.", "zero_point_term_to_add_eV": {"r²SCAN+rVV10": 0.02}}, {"quantity": "reaction energy", "definition": "The energy of the path's end less that of the reactants apart. It's negative where the step releases energy. The product is the minimum in which this path ends, and may not be the lowest.", "eV": {"r²SCAN+rVV10": -0.15, "HSE06-D3(BJ)": -0.31, "rev-vdW-DF2": -0.07, "RPBE": 0.41, "ωB97M-V": -0.21}, "agreement": "The slab's 4 methods with dispersion agree on the sign, and span 0.24 eV, or 160% of r²SCAN+rVV10's value. RPBE, without dispersion, has the opposite sign to r²SCAN+rVV10.", "zero_point_term_to_add_eV": {"r²SCAN+rVV10": 0.01}}, {"quantity": "reaction energy to the lowest product found", "definition": "The same equation's energy, to the lowest product of a separate search over sites and conformers, which a learned potential proposed and DFT relaxed. No path to that product was calculated. This case's series take this value. Its route or site, before it relaxed: GeH₃ goes to the In atom and H to the As atom. In it As4 is bonded to H74, In7, In16 and In8; In8 is bonded to Ge73, As5, As20 and As4; Ge73 is bonded to H76, H77, H75 and In8; H74 is bonded to As4.", "eV": {"r²SCAN+rVV10": -0.5, "HSE06-D3(BJ)": -0.67, "rev-vdW-DF2": -0.39, "RPBE": 0.01, "ωB97M-V": -0.57}, "agreement": "The slab's 4 methods with dispersion agree on the sign, and span 0.28 eV, or 56% of r²SCAN+rVV10's value."}], "rate_constants": {"about": "log₁₀ of rates in s⁻¹ over one saddle at one site, by harmonic transition-state theory. Each takes its method's energies, and r²SCAN+rVV10's quantum vibrations of the atoms that the zero-point terms cover, with those under 50 cm⁻¹ raised to that. The spread is that of the methods with dispersion. It isn't the whole error, since tunnelling, other paths, anharmonic motion and the other atoms' entropy are left out. None is given where a barrier is too low for the theory, or from a molecule that the method binds by under 3kT. They haven't been checked against measurements, and aren't rates of growth or etching.", "tables": [{"of": "From the gas over the saddle. It's for a free site and an ideal gas at 1 Torr, and holds while adsorbed molecules mostly desorb again. None is given where they would mostly fill the site.", "rates": [{"celsius": 400, "log10_per_second": {"r²SCAN+rVV10": -3.3, "HSE06-D3(BJ)": -2.7, "rev-vdW-DF2": -3.3, "RPBE": -6.7, "ωB97M-V": -5.4}, "spread_in_decades": 2.7}, {"celsius": 550, "log10_per_second": {"r²SCAN+rVV10": -2.0, "HSE06-D3(BJ)": -1.5, "rev-vdW-DF2": -2.0, "RPBE": -4.7, "ωB97M-V": -3.7}, "spread_in_decades": 2.2}, {"celsius": 700, "log10_per_second": {"r²SCAN+rVV10": -1.0, "HSE06-D3(BJ)": -0.6, "rev-vdW-DF2": -1.0, "RPBE": -3.4, "ωB97M-V": -2.5}, "spread_in_decades": 1.9}]}, {"of": "From the path's start over the saddle. The molecule can desorb instead, so this doesn't rank gases by how readily they react.", "rates": [{"celsius": 400, "log10_per_second": {"r²SCAN+rVV10": 3.6, "HSE06-D3(BJ)": 3.4, "rev-vdW-DF2": 4.1, "RPBE": null, "ωB97M-V": 1.2}, "spread_in_decades": 2.9}, {"celsius": 550, "log10_per_second": {"r²SCAN+rVV10": 5.2, "HSE06-D3(BJ)": 5.1, "rev-vdW-DF2": 5.6, "RPBE": null, "ωB97M-V": 3.3}, "spread_in_decades": 2.3}, {"celsius": 700, "log10_per_second": {"r²SCAN+rVV10": 6.4, "HSE06-D3(BJ)": 6.2, "rev-vdW-DF2": null, "RPBE": null, "ωB97M-V": 4.7}}]}, {"of": "Backwards from the path's end over the saddle.", "rates": [{"celsius": 400, "log10_per_second": {"r²SCAN+rVV10": 5.2, "HSE06-D3(BJ)": 4.6, "rev-vdW-DF2": 5.8, "RPBE": 6.0, "ωB97M-V": 2.7}, "spread_in_decades": 3.1}, {"celsius": 550, "log10_per_second": {"r²SCAN+rVV10": 6.6, "HSE06-D3(BJ)": 6.1, "rev-vdW-DF2": 7.1, "RPBE": 7.2, "ωB97M-V": 4.5}, "spread_in_decades": 2.6}, {"celsius": 700, "log10_per_second": {"r²SCAN+rVV10": 7.6, "HSE06-D3(BJ)": 7.2, "rev-vdW-DF2": 8.0, "RPBE": 8.1, "ωB97M-V": 5.8}, "spread_in_decades": 2.2}]}]}, "states": {"about": "All of these are r²SCAN+rVV10's, unless a key names another method. An atom's number is its place in the cell, and a bonded neighbour is any atom within about 1.3 times the sum of the covalent radii, which at a saddle can be a mere contact. Energies count from the surface before the step, with any arriving gas far away. An imaginary wavenumber is from DFT's curvature along a direction that the optimiser's model gave, so its size is a lower limit. Stiff vibrations are the harmonic ones above 1300 cm⁻¹, of the atoms around the reacting bonds alone. A slab's gap and edges are those of the whole thin slab at its k-points, surface states and underside included, so they aren't the material's own. Those points omit Γ, so they can overstate even the slab's gap, and serve only to compare states. Where a molecule has no bound empty level, its LUMO is a state of its box. The dipole is the whole cell's, and is positive where its positive end is on top.", "in_order": [{"state": "the surface before the step", "is": "a minimum", "bonded_neighbours_Å": {"As4": "In7 2.61, In8 2.61, In16 2.65", "In8": "As20 2.60, As5 2.61, As4 2.61"}, "bader_charges_e": {"As4": -0.68, "In8": 0.74}, "gap_eV": {"r²SCAN+rVV10": 1.79, "HSE06-D3(BJ)": 2.13}, "band_edges_from_the_vacuum_eV": {"r²SCAN+rVV10": {"highest_filled": -5.36, "lowest_empty": -3.57}, "HSE06-D3(BJ)": {"highest_filled": -5.51, "lowest_empty": -3.38}}, "dipole_e_Å": 0.12}, {"state": "the arriving gas", "is": "a molecule of GeH₄", "lengths_Å": {"Ge73–H74": 1.52}, "stiff_vibrations_per_cm": [2165, 2175, 2176, 2176], "bonded_neighbours_Å": {"Ge73": "H74 1.52, H77 1.52, H76 1.52, H75 1.52", "H74": "Ge73 1.52"}, "bader_charges_e": {"Ge73": 1.32, "H74": -0.33}, "homo_lumo_gap_eV": {"r²SCAN+rVV10": 8.5, "HSE06-D3(BJ)": 8.66}}, {"state": "the path's start", "is": "a minimum", "energy_eV": -0.34, "lengths_Å": {"Ge73–In8": 3.6, "H74–As4": 3.79, "Ge73–H74": 1.55}, "stiff_vibrations_per_cm": [2013, 2160, 2179, 2188], "bonded_neighbours_Å": {"As4": "In7 2.61, In8 2.62, In16 2.65", "In8": "As20 2.61, As5 2.62, As4 2.62", "Ge73": "H77 1.52, H75 1.52, H76 1.52, H74 1.55", "H74": "Ge73 1.55"}, "bader_charges_e": {"As4": -0.69, "In8": 0.77, "Ge73": 1.33, "H74": -0.38, "sum over the atoms from the gas": 0.01}, "gap_eV": {"r²SCAN+rVV10": 1.81, "HSE06-D3(BJ)": 2.15}, "dipole_e_Å": 0.3}, {"state": "the saddle", "is": "a saddle", "energy_eV": 0.94, "lengths_Å": {"Ge73–In8": 2.83, "H74–As4": 1.88, "Ge73–H74": 1.96}, "angles_deg": {"H74–Ge73–In8": 44, "Ge73–H74–As4": 162}, "imaginary_wavenumber_per_cm": 849, "stiff_vibrations_per_cm": [2069, 2107, 2122], "bonded_neighbours_Å": {"As4": "H74 1.88, In7 2.61, In16 2.66, In8 2.91", "In8": "H74 1.95, As20 2.59, As5 2.59, As4 2.91, Ge73 2.83", "Ge73": "H76 1.53, H75 1.53, H77 1.53, H74 1.96, In8 2.83", "H74": "As4 1.88, In8 1.95, Ge73 1.96"}, "bader_charges_e": {"As4": -0.61, "In8": 0.76, "Ge73": 0.88, "H74": -0.16, "sum over the atoms from the gas": -0.22}, "gap_eV": {"r²SCAN+rVV10": 1.77, "HSE06-D3(BJ)": 2.11}, "dipole_e_Å": 0.08}, {"state": "the path's end", "is": "a minimum", "energy_eV": -0.15, "lengths_Å": {"Ge73–In8": 2.61, "H74–As4": 1.53, "Ge73–H74": 4.39}, "stiff_vibrations_per_cm": [2094, 2111, 2126, 2133], "bonded_neighbours_Å": {"As4": "H74 1.53, In7 2.63, In16 2.66, In8 2.86", "In8": "Ge73 2.61, As5 2.62, As20 2.66, As4 2.86", "Ge73": "H77 1.53, H75 1.53, H76 1.53, In8 2.61", "H74": "As4 1.53"}, "bader_charges_e": {"As4": -0.35, "In8": 0.72, "Ge73": 0.83, "H74": -0.26, "sum over the atoms from the gas": -0.41}, "gap_eV": {"r²SCAN+rVV10": 1.82, "HSE06-D3(BJ)": 2.17}, "dipole_e_Å": 0.08}]}, "structures": {"about": "Positions in Å of the reacting groups and the atoms that hold them, with the vacuum along +z. The slab is periodic in its plane, so two bonded atoms may be printed a cell apart. The minima and saddles are r²SCAN+rVV10's.", "the path's start": "As4 2.16 4.26 16.28; As5 6.45 4.27 16.28; In7 0.01 5.54 15.56; In8 4.30 5.60 15.60; In16 2.16 2.97 13.97; As20 4.30 7.51 13.83; Ge73 3.52 7.46 18.58; H74 4.19 7.32 17.19; H75 2.02 7.33 18.39; H76 4.06 6.35 19.46; H77 3.91 8.83 19.12", "the saddle": "As4 2.13 4.21 16.28; As5 6.47 4.20 16.31; In7 -0.03 5.50 15.58; In8 4.51 5.78 15.71; In16 2.19 3.00 13.92; As20 4.28 7.52 13.80; Ge73 3.79 7.10 18.11; H74 2.97 5.77 16.92; H75 2.36 7.53 18.44; H76 4.31 6.25 19.27; H77 4.64 8.37 17.98", "the path's end": "As4 2.20 4.65 15.79; As5 6.45 4.24 16.33; In7 -0.24 5.61 15.55; In8 4.62 6.11 16.19; In16 2.14 2.87 13.83; As20 4.36 7.48 13.92; Ge73 3.90 7.34 18.38; H74 2.39 5.62 14.63; H75 2.38 7.48 18.42; H76 4.31 6.49 19.59; H77 4.50 8.74 18.56"}, "run_times": ["relaxations with the learned potential PET-MAD and D3(BJ) (72 atoms): 22 s on 8 vCPUs (AMD EPYC).", "search for the step's paths with the learned potential PET-MAD and D3(BJ) (77 atoms): 391 s on 16 vCPUs (Intel Xeon).", "r²SCAN+rVV10 relaxation in our DFT code, with the learned potential PET-MAD choosing the steps, 5 runs (72 to 77 atoms): 62 to 191 s each on 16 vCPUs (AMD EPYC, Intel Xeon).", "r²SCAN+rVV10 single point in our DFT code, with a search for lower electronic states, 8 runs (72 to 77 atoms): 103 to 377 s each on 16 vCPUs (AMD EPYC, AMD EPYC 9755, Intel Xeon, Intel Xeon 6975P-C, Intel Xeon Platinum 8488C).", "r²SCAN+rVV10 relaxation of a molecule in our DFT code, with the learned potential PET-MAD choosing the steps (5 atoms): 18 s on 8 vCPUs (AMD EPYC).", "r²SCAN+rVV10 single point of a molecule in our DFT code, with a search for lower electronic states (5 atoms): 19 s on 8 vCPUs (AMD EPYC).", "r²SCAN+rVV10 search for saddles and their ends in our DFT code, with the learned potential PET-MAD choosing the steps (77 atoms): 2,128 s on 16 vCPUs (Intel Xeon).", "rev-vdW-DF2 single point of a molecule in our DFT code, with a search for lower electronic states (5 atoms): 11 s on 8 vCPUs (AMD EPYC).", "RPBE single point of a molecule in our DFT code, with a search for lower electronic states (5 atoms): 6 s on 8 vCPUs (AMD EPYC).", "HSE06-D3(BJ) single point of a molecule in our DFT code, with a search for lower electronic states (5 atoms): 16 s on 8 vCPUs (AMD EPYC).", "ωB97M-V single point of a molecule in our DFT code, with a search for lower electronic states (5 atoms): 36 s on 8 vCPUs (AMD EPYC).", "rev-vdW-DF2 single point in our DFT code, with a search for lower electronic states, 2 runs (72 to 77 atoms): 68 to 171 s each on 16 vCPUs (AMD EPYC, AMD EPYC 9755).", "RPBE single point in our DFT code, with a search for lower electronic states, 2 runs (72 to 77 atoms): 62 to 128 s each on 16 vCPUs (AMD EPYC, AMD EPYC 9755).", "HSE06-D3(BJ) single point in our DFT code, with a search for lower electronic states (72 atoms): 30 s on one H200.", "ωB97M-V single point in our DFT code, with a search for lower electronic states (72 atoms): 80 s on one H200.", "rev-vdW-DF2 single points on 3 structures in our DFT code, with a search for lower electronic states (77 atoms): 349 s on 16 vCPUs (Intel Xeon).", "RPBE single points on 3 structures in our DFT code, with a search for lower electronic states (77 atoms): 895 s on 16 vCPUs (Intel Xeon).", "HSE06-D3(BJ) single points on 3 structures in our DFT code, with a search for lower electronic states (77 atoms): 73 s on one H100.", "ωB97M-V single points on 3 structures in our DFT code, with a search for lower electronic states (77 atoms): 256 s on one H100.", "r²SCAN+rVV10 force constants by finite differences in our DFT code, 4 runs (72 to 77 atoms): 476 to 3,353 s each on 16 vCPUs (AMD EPYC, Intel Xeon).", "r²SCAN+rVV10 force constants by finite differences in our DFT code (5 atoms): 53 s on 8 vCPUs (AMD EPYC).", "search for the lowest product with the learned potential PET-MAD and D3(BJ) (77 atoms): 262 s on 16 vCPUs (AMD EPYC).", "HSE06-D3(BJ) single point in our DFT code, with a search for lower electronic states (77 atoms): 30 s on one H100.", "ωB97M-V single point in our DFT code, with a search for lower electronic states (77 atoms): 79 s on one H100."]}